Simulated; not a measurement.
{"formula": "MgZnTe2", "space_group": "Cm", "property": "Seebeck coefficient against doping and temperature", "of": {"carriers": "holes"}, "method": {"name": "Boltzmann equation at a constant relaxation time, on HSE06's bands with spin–orbit coupling, as our own script fitted them to its levels and r²SCAN's", "program": "The DFT code and BoltzTraP2 26.3.1", "known_error": "In our only tests with gaps over 1 eV in r²SCAN, on three oxides and TiCoSb, whose gaps reach 2.2 eV, it fell short of all 14 measured coefficients, typically by a third."}, "notes": ["BoltzTraP2 interpolated the bands from 222 k-points that symmetry leaves distinct, and misses further points near the edges by about 1 meV.", "Each mass is that of one parabolic band with as many holes and the same conductivity or Seebeck coefficient.", "The values without an axis are for grains of all orientations side by side. In so low a symmetry the axes are the conductivity's principal ones, which are found anew at each doping and temperature.", "While one sign of carrier conducts, the coefficient depends on how the relaxation time changes with energy, and not on its length. The second set of values has scattering in proportion to the density of states, which in doped crystals missed measurements by more, nearly always falling short, and sometimes had the wrong sign.", "The highest power factor is sought among the dopings of 10¹⁷ to 10²¹ per cm³ that give the coefficient the carriers' own sign, and leave the Fermi level within 0.5 eV of the gap.", "Doping only moves the Fermi level in the static crystal's bands, which is crude at 10²¹ per cm³. Phonon drag and polarons are left out, and whether the crystal can be so doped or so heated isn't calculated.", "The remaining notes are on the crystal's structure and ground state.", "The gap in r²SCAN+rVV10 is typically 20 to 30% too narrow, by our tests.", "With spin–orbit coupling a gap in r²SCAN+rVV10 is usually too narrow, so it needn't be nearer the real one than the gap without."], "caution": "The crystal's structure or ground state is in some doubt; see the notes after the results.", "values": {"net_doping_per_cm3": [1e+18, 1e+19, 1e+20, 1e+21], "seebeck_coefficient_microvolt_per_K": {"300 K": [470, 282, 131, 35], "600 K": [589, 393, 208, 67], "900 K": [648, 450, 258, 94]}, "seebeck_coefficient_with_scattering_by_density_of_states_microvolt_per_K": {"300 K": [364, 184, 81, 18], "600 K": [503, 309, 146, 35], "900 K": [574, 378, 195, 52]}, "seebeck_coefficient_by_axis_microvolt_per_K": {"best conducting": {"300 K": [448, 261, 121, 35], "600 K": [576, 380, 201, 71], "900 K": [642, 445, 255, 101]}, "second": {"300 K": [468, 281, 137, 36], "600 K": [593, 397, 215, 66], "900 K": [654, 456, 262, 92]}, "third": {"300 K": [513, 320, 137, 34], "600 K": [602, 404, 209, 64], "900 K": [648, 450, 256, 88]}}, "conductivity_over_relaxation_time_1e18_per_ohm_m_s": {"300 K": [0.038, 0.36, 3.4, 31], "600 K": [0.034, 0.34, 3.3, 30], "900 K": [0.032, 0.32, 3.2, 29]}, "conductivity_over_relaxation_time_by_axis_1e18_per_ohm_m_s": {"best conducting": {"300 K": [0.05, 0.47, 3.7, 32], "600 K": [0.039, 0.38, 3.6, 31], "900 K": [0.035, 0.35, 3.4, 31]}, "second": {"300 K": [0.036, 0.35, 3.3, 32], "600 K": [0.033, 0.33, 3.3, 31], "900 K": [0.032, 0.32, 3.2, 30]}, "third": {"300 K": [0.027, 0.28, 3.1, 28], "600 K": [0.03, 0.3, 3.1, 27], "900 K": [0.03, 0.3, 2.9, 26]}}, "fermi_level_below_the_valence_band_top_eV": {"300 K": [-0.07, -0.01, 0.08, 0.33], "600 K": [-0.21, -0.09, 0.05, 0.32], "900 K": [-0.37, -0.19, 0.0, 0.3]}, "conductivity_mass_in_electron_masses": {"300 K": [0.75, 0.77, 0.84, 0.92], "600 K": [0.83, 0.83, 0.85, 0.94], "900 K": [0.87, 0.87, 0.88, 0.98]}, "seebeck_mass_in_electron_masses": {"300 K": [0.83, 0.88, 1.1, 1.2], "600 K": [1.0, 1.1, 1.1, 1.1], "900 K": [1.1, 1.1, 1.1, 1.1]}, "highest_power_factor_over_relaxation_time_1e10_W_per_m_K2_s": {"300 K": 5.9, "600 K": 17, "900 K": 29}, "doping_at_that_power_factor_per_cm3": {"300 K": 1e+20, "600 K": 3e+20, "900 K": 5e+20}, "seebeck_coefficient_at_that_power_factor_microvolt_per_K": {"300 K": 114, "600 K": 131, "900 K": 143}, "gap_of_these_bands_eV": 2.25}, "structure": {"cell": {"a": 16.352, "b": 4.411, "c": 7.682, "beta": 117.47}, "sites": [["Mg", "2a", 0, 0, 0], ["Mg", "2a", 0.2435, 0, 0.9087], ["Zn", "2a", 0.4933, 0, 0.4899], ["Zn", "2a", 0.7493, 0, 0.4176], ["Te", "2a", 0.0528, 0, 0.7055], ["Te", "2a", 0.3096, 0, 0.3157], ["Te", "2a", 0.5658, 0, 0.2431], ["Te", "2a", 0.8096, 0, 0.8002]], "relaxed_in": "r²SCAN+rVV10", "starting_structure": "a calculated one from the Alexandria database"}, "ground_state": {"method": "r²SCAN+rVV10", "program": "dft", "energy_above_hull_meV_per_atom": 23, "magnetic_order": "none"}, "notes_on_the_results": {"notes": ["The bands are r²SCAN's, corrected by a fit to HSE06's own levels at 39 k-points. Near the edges the fit misses a point that is left out of it by about 3 meV, on average.", "The bands have a gap of 2.25 eV, against a gap of 1.88 eV in r²SCAN with spin–orbit coupling.", "Within 0.3 eV of their top, the valence bands have maxima at Γ (one valley) and at Γ (one valley, 0.06 eV lower).", "The remaining notes are on the crystal's structure and ground state.", "Another structure of this formula, one from Alexandria in space group I-42d, lies 7 meV per atom below the crystal."]}, "run_times": {"this_property": ["r²SCAN single point, 2 runs (8 atoms): 9 s (45 k-points) and 22 s (160 k-points) on 4 vCPUs (AMD EPYC).", "r²SCAN single point with band energies, 2 runs (8 atoms, 45 k-points): 9 s (bands at 5 k-points) and 33 s (bands at 92 k-points) on 4 vCPUs (AMD EPYC).", "r²SCAN+SOC single point with band energies, 6 runs (8 atoms, 45 k-points): from 7 s (bands at 7 k-points) to 42 s (bands at 50 k-points) on 16 vCPUs, summing to 2.1 min.", "Gaussian-process model of a hybrid's correction to the bands, 3 runs: 1 to 2 s each on 4 vCPUs (Intel Xeon), summing to 4 s.", "HSE06+SOC single point with band energies, 2 runs (8 atoms, 16 k-points, light settings): 94 s (bands at 14 k-points) and 1.9 min (bands at 18 k-points) on 16 vCPUs (AMD EPYC).", "BoltzTraP2, band interpolation and Boltzmann transport (8 atoms, 16 bands, 222 irreducible k-points): 18 s on 4 vCPUs (Intel Xeon).", "BoltzTraP2, band interpolation and search for valleys (8 atoms, 16 bands, 222 irreducible k-points): 12 s on 4 vCPUs (Intel Xeon).", "Together these used 95 vCPU-minutes."]}}